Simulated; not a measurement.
{"formula": "Ba8PtAu3", "space_group": "C222", "property": "orbital make-up of the electronic states", "method": {"name": "r²SCAN, with Löwdin's projections of the states", "program": "our DFT code", "known_error": "In our tests on 61 crystals, our DFT code and VASP agreed within 0.05 eV on a centre and 1 point on a share nine times in ten, but another choice of orbitals often changes a share by 10 to 60% of itself, and typically moves a centre by 0.1 eV, or by 0.3 for an early metal's d and 0.7 for a metal's p."}, "notes": ["Our DFT code projects the states on free atoms' orbitals, made orthogonal by Löwdin's method, and our own script averages over energy, so counts and shares are approximate.", "A shell's centre is the mean energy of the middle 80% of its filled states, over all its element's atoms, and its marks are the means around their 10% and 90% points. Its count includes its share of the bonds, so a formally empty shell has one too.", "Energies are from the Fermi level, and states are counted down to −12 eV, or −17 for Ba 5p. A shell may have gaps between its marks, so its centre is a mean and needn't be a level. Weight in a distant band can pull a mark far out, and the centre too.", "Densities of states are of both spins, and are converged to about 5%, except beside narrow peaks and in dips. Those at the Fermi level are averaged over about 0.1 eV, so beside a steep edge they take in its tail.", "The rest of the states lies in shells that aren't named, such as most elements' outer s, or in no orbital, as between the atoms. Most metals' empty p shells aren't projected on, so their neighbours' counts and shares take in part of that weight.", "The empty d shell of Ba is projected on for the shares, and not for the counts.", "The d shell of Ba is wide enough to take in part of the neighbours' states, so its weight at the Fermi level can be too high.", "These states are calculated without spin–orbit coupling, which would split Au 5d, Ba 5p and Pt 5d."], "values": {"filled_shells": {"Ba 5p": {"electrons_per_atom": 6.0, "centre_eV": -14.57, "lower_mark_eV": -14.8, "upper_mark_eV": -14.4}, "Pt 5d": {"electrons_per_atom": 9.5, "centre_eV": -3.17, "lower_mark_eV": -3.2, "upper_mark_eV": -3.1}, "Au 5d": {"electrons_per_atom": 9.8, "centre_eV": -4.92, "lower_mark_eV": -5.0, "upper_mark_eV": -4.8}}, "states_at_the_fermi_level_per_eV_per_atom": 0.73, "mean_states_per_eV_per_atom_in_ranges_from_the_fermi_level": {"−1.5 to 0 eV": 0.6, "−0.3 to 0 eV": 0.59, "0 to 0.3 eV": 0.92, "0 to 1.5 eV": 1.48}, "shares_at_the_fermi_level_percent": {"Ba 5d": 67, "Au 5d": 1, "the rest": 32}, "states_at_the_fermi_level_per_eV_per_atom_of_its_element": {"Ba 5d": 0.72, "Pt 5d": 0.043, "Au 5d": 0.019}}, "structure": {"cell": {"a": 9.238, "b": 13.596, "c": 9.347}, "sites": [["Ba", "4g", 0, 0.2303, 0], ["Ba", "4h", 0, 0.2405, 0.5], ["Ba", "8l", 0.2356, 0.0099, 0.2404], ["Pt", "2a", 0, 0, 0], ["Au", "2d", 0, 0, 0.5], ["Au", "4k", 0.25, 0.25, 0.2502]], "relaxed_in": "r²SCAN", "starting_structure": "a calculated one from the Alexandria database"}, "ground_state": {"method": "r²SCAN", "program": "our DFT code", "energy_above_hull_meV_per_atom": 0, "magnetic_order": "none"}, "notes_on_the_results": {"notes": ["Within 1.5 eV of the Fermi level the density of states, per eV and atom and averaged over about 0.1 eV, is highest (2.28) at +0.95 eV. Within 1.5 eV of the Fermi level it is lowest (0.27) at the lower end of that range."]}, "run_times": {"this_property": ["Our DFT code, r²SCAN single point with density of states, 2 runs (12 atoms, 100 k-points, 567-point k-mesh for the density of states): 90 to 92 s each on 16 vCPUs (AMD EPYC).", "Of these, the runs added for the analysis of the shells (methods run: r²SCAN) used 24 vCPU-minutes.", "Of these, the runs added for the analysis of the Fermi level (methods run: r²SCAN) used 25 vCPU-minutes.", "A calculation may also rest on runs that weren't added for it."]}}